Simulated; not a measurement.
{"formula": "SmRh3B", "space_group": "Pm-3m", "property": "electric field gradients and quadrupole couplings", "method": {"name": "r²SCAN", "program": "our DFT code", "known_error": "In our tests on 74 crystals, none a known magnet or with a U, 83 quadrupole couplings lay typically 10% from the measured ones, but small ones can be far off, and in four salts with nearly degenerate d orbitals Fe's Mössbauer splittings were mostly 1.6 to 3 times too large."}, "notes": ["The gradients are for atoms at rest. Vzz is the tensor's principal value of largest size.", "The gradients are those of the magnetic state, whose order, uneven filling of the orbitals or slight distortion can give a site a gradient or an asymmetry that the structure's symmetry forbids. Where it makes a site's atoms differ, the largest is given.", "In our tests on five metals of lanthanides with 4f in the core, each relaxed in both codes, our DFT code's and VASP's gradients at atoms other than the lanthanide and Pt differed by up to a quarter, and small ones and their asymmetries by more.", "The remaining notes are on the crystal's structure and ground state.", "Sm is calculated as trivalent, with its 4f electrons held in the core, so their moment and levels are left out. Its PAW file is pslibrary's, regenerated with an added f projector that was set by agreement with VASP."], "caution": "The crystal's structure or ground state is in some doubt; see the notes after the results.", "values": {"sites": {"Sm": {"Vzz_1e21_V_per_m2": 0.0}, "Rh": {"Vzz_1e21_V_per_m2": -4.24, "asymmetry": 0.0, "Vzz_axis": "along ⟨100⟩ (towards a neighbouring B)"}, "B": {"Vzz_1e21_V_per_m2": 0.0}}}, "structure": {"cell": {"a": 4.204}, "sites": [["Sm", "1a", 0, 0, 0], ["Rh", "3c", 0, 0.5, 0.5], ["B", "1b", 0.5, 0.5, 0.5]], "relaxed_in": "r²SCAN", "starting_structure": "a measured one from the Crystallography Open Database"}, "ground_state": {"method": "r²SCAN", "program": "our DFT code", "energy_above_hull_meV_per_atom": 0, "magnetic_order_without_4f_moments": "ferromagnetic", "kind_of_order_is_decided_in_this_method": false}, "notes_on_the_results": {"notes": ["Among the atoms of Rh, Vzz lies along 3 different directions.", "By Löwdin's projections, Rh's d orbitals hold 8.30 electrons, and dxy + dx²−y² − (dxz + dyz)/2 − dz² is +0.37, with z along the axis of Vzz. These counts move charge from anions to cations, so they compare only between sites with like neighbours, and to about 0.03 electron. A positive imbalance makes Vzz more positive, but uneven p orbitals, which aren't counted, often outweigh it.", "The remaining notes are on the crystal's structure and ground state.", "The magnetic order is undecided, since the lowest states are too close to rank with confidence. DFT often gives a metal weak moments, outside its 4f shells, that the real one lacks, so this one's may not be real."]}, "run_times": {"this_property": ["Our DFT code, r²SCAN single point with electric field gradients, 2 runs (5 atoms, spin-polarised): 33 s (2,916 k-points) and 45 s (5,324 k-points) on 4 vCPUs (AMD EPYC).", "Our DFT code, r²SCAN single point (5 atoms, 1,372 k-points, spin-polarised): 23 s on 4 vCPUs (AMD EPYC).", "Together these used 6.7 vCPU-minutes."]}}